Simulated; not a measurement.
{"formula": "Ni4Pd5", "space_group": "Immm", "property": "magnetic ground state among collinear orders", "method": {"name": "r²SCAN", "program": "dft", "known_error": "On metals of V to Ni other than oxides and halides in our tests, it told rightly whether a magnet has a net moment or is an antiferromagnet in 82 of 96, made strong magnets' net moments 14% too large on average, and gave moments to 13 of 22 that have no magnetic order. Its competing phases and elements may have used one too. Put on one zero, their energies agreed within 0.13 meV per atom in nine of ten, but about one magnetic run in fifty ended in another state."}, "notes": ["The moments are spins alone, and a site's is that within a sphere whose radius is about 0.4 of its atom's shortest bond.", "A label such as Pd1 counts that element's sites, in the structure's order.", "Moments that are too large can reverse the polarisation's sign, as they do in iron.", "In our tests r²SCAN made most magnetic metals' net moments too large, a few by over half. A weak moment can be several times too large, and even a large one may not be real."], "caution": "Some of these results are doubtful; see the notes after them.", "values": {"magnetic_order": "ferromagnetic", "kind_of_order_is_decided_in_this_method": true, "net_moment_μB_per_formula_unit": 5.27, "magnetisation_T": 0.51, "site_moments_μB": {"Ni": 1.05, "Pd1": 0.26, "Pd2": 0.3, "Pd3": 0.29}, "spin_polarisation_at_fermi_level_percent": -72, "list_of_orders": [{"order": "parallel spins", "energy_meV_per_magnetic_atom": 0}, {"order": "spins opposed in none of the Ni–Ni pairs at 2.60 Å, none at 2.80 Å and all at 3.61 Å", "energy_meV_per_magnetic_atom": 22}, {"order": "spins opposed in none of the Ni–Ni pairs at 2.60 Å, all at 2.80 Å and none at 3.61 Å", "energy_meV_per_magnetic_atom": 41}, {"order": "spins opposed in all of the Ni–Ni pairs at 2.60 Å, none at 2.80 Å and none at 3.61 Å", "energy_meV_per_magnetic_atom": 51}]}, "structure": {"cell": {"a": 2.711, "b": 8.082, "c": 10.902}, "sites": [["Ni", "8l", 0, 0.3265, 0.3345], ["Pd", "2a", 0, 0, 0], ["Pd", "4g", 0, 0.331, 0], ["Pd", "4i", 0, 0, 0.3164]], "relaxed_in": "r²SCAN", "starting_structure": "a calculated one from the Alexandria database"}, "ground_state": {"method": "r²SCAN", "program": "dft", "energy_above_hull_meV_per_atom": 30}, "notes_on_the_results": {"notes": ["By their coarse meshes of k-points, the list's energies can be several meV off.", "The polarisation is averaged over about 0.1 eV, and is negative since it favours the minority spin.", "This is the lowest state found from 19 collinear starts. The list's distances and energies, per Ni, are from rougher runs with fewer k-points, on the structure relaxed from parallel spins. With the two compared states relaxed and with the full k-points, the best other state lies 24 meV per Ni higher. The list leaves out further states, from +75 up."]}}